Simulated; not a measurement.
{"formula": "Na2ZnSi2O6", "space_group": "C2/c", "property": "spin–orbit splittings at the band edges", "method": {"name": "r²SCAN with spin–orbit coupling", "program": "dft", "known_error": "In our tests on 11 semiconductors with no atom heavier than tellurium, r²SCAN's split-off energies were typically 5% under the measured ones (in Carrier and Wei, arXiv:cond-mat/0403409), while its gaps are usually too narrow, and its spin splittings have had only one test against measurement (Sakano et al., arXiv:1205.3005)."}, "notes": ["The bands, and so the gap, were made self-consistent with spin–orbit coupling, with no atom moved.", "The crystal has an inversion, which with time reversal keeps every level twofold, so no band's spins are split.", "The remaining notes are on the crystal's structure and ground state.", "A real form can lie above another if it is made at high pressure or temperature. DFT can also misrank two forms, as r²SCAN puts rutile above anatase, and hcp Co above bcc.", "The gap in r²SCAN is typically 20 to 30% too narrow, by our tests."], "structure": {"cell": {"a": 6.135, "b": 9.523, "c": 9.905, "beta": 92.62}, "sites": [["Na", "8f", 0.0643, 0.3237, 0.1052], ["Zn", "4e", 0, 0.7297, 0.25], ["Si", "8f", 0.1523, 0.0145, 0.1384], ["O", "4a", 0, 0, 0], ["O", "4e", 0, 0.0922, 0.25], ["O", "8f", 0.151, 0.3791, 0.8911], ["O", "8f", 0.2282, 0.1378, 0.6925]], "relaxed_in": "r²SCAN", "starting_structure": "a calculated one from the Materials Project"}, "values": {"r²SCAN_gap_without_the_coupling_eV": 4.29, "r²SCAN_gap_with_the_coupling_eV": 4.29, "valence_top_at": "Γ", "conduction_bottom_at": "Γ", "valence_spin_splitting_meV": 0, "valence_spin_splitting_coefficient_α_eV_Å": 0, "conduction_spin_splitting_meV": 0, "conduction_spin_splitting_coefficient_α_eV_Å": 0}, "ground_state": {"method": "r²SCAN", "program": "dft", "energy_above_hull_meV_per_atom": 13, "magnetic_order": "none"}, "notes_on_the_results": {"notes": ["Without the coupling, neither edge is a threefold level that lies clear of the other bands, so no split-off energy is given.", "The remaining notes are on the crystal's structure and ground state.", "The crystal lies 13 meV per atom above another structure of this formula, a measured one (COD 1527135) in space group Fdd2."]}, "run_times": {"this_property": ["r²SCAN+SOC single point with band energies (22 atoms, 32 k-points, with a search for the band edges over many further k-points): 15 s on 16 vCPUs (AMD EPYC)."]}}